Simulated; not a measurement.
{"formula": "RhPtZn3Sn2", "space_group": "P6_3/mmc", "property": "Mössbauer parameters", "of": {"nucleus": "119Sn"}, "method": {"name": "r²SCAN", "program": "dft", "known_error": "In our tests its isomer shifts missed 27 measured ones by 0.12 mm/s on average, and its splittings were typically a quarter off, and too large for tin(II)."}, "notes": ["The parameters are for atoms at rest. Velocities are for the γ ray of 23.87 keV. The splitting has the sign of eQVzz, for the excited level's tabulated quadrupole moment Q of −132 mb (Stone, IAEA, INDC(NDS)-0833, 2021).", "The isomer shift is against CaSnO₃ or SnO₂, from the density at the nucleus by a straight line that is fitted to the measured shifts of 27 sites. How well it ranks similar crystals hasn't been tested.", "Spin–orbit coupling is left out, which can move the gradients at and beside Pt and Sn. In our tests it moved some heavy elements' by next to nothing, and Bi's in Bi₂Se₃ by over half."], "structure": {"cell": {"a": 4.285, "c": 15.635}, "sites": [["Rh", "2c", "1/3", "2/3", 0.25], ["Pt", "2a", 0, 0, 0], ["Zn", "2d", "1/3", "2/3", 0.75], ["Zn", "4e", 0, 0, 0.1697], ["Sn", "4f", "1/3", "2/3", 0.0762]], "relaxed_in": "r²SCAN", "starting_structure": "a calculated one, made by putting other elements into a structure from the Materials Project or the Crystallography Open Database and relaxing it with the learned potential PET-OMat"}, "values": {"sites": {"Sn": {"isomer_shift_mm_per_s": 1.75, "quadrupole_splitting_mm_per_s": 0.58, "Vzz_1e21_V_per_m2": -7.05, "asymmetry": 0, "Vzz_axis": "along c (towards a neighbouring Rh)"}}}, "ground_state": {"method": "r²SCAN", "program": "dft", "energy_above_hull_meV_per_atom": 10, "magnetic_order": "none"}, "notes_on_the_results": {"notes": ["At Sn, a coarser mesh of k-points changes the quadrupole splitting by 0.04 mm/s.", "By Löwdin's projections, Sn's valence shell holds 1.54 s and 2.96 p electrons, of which the p orbital along the axis of Vzz holds 1.01 electrons, and the two across it 0.97 each on average. These counts move charge from anions to cations, so they compare only between sites with like neighbours, and to about 0.03 electron. In our tests an imbalance of under 0.2 electron followed the gradient poorly. In a few test crystals an s electron was worth about +3.6 mm/s of shift, and a p electron −0.4."]}, "run_times": {"this_property": ["r²SCAN single point with electric field gradients (14 atoms, 900 k-points): 14 s on 16 vCPUs (AMD EPYC).", "r²SCAN single point with electric field gradients (14 atoms, 576 k-points): 28 s on 4 vCPUs (AMD EPYC).", "r²SCAN single point (14 atoms, 576 k-points): 38 s on 4 vCPUs (AMD EPYC).", "Together these used 8.1 vCPU-minutes."]}}